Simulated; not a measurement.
{"material": "amorphous As₄₅Se₃₅S₂₀", "nominal_atomic_percent": {"As": 45.0, "S": 20.0, "Se": 35.0}, "how_its_cells_were_made": "A learned potential (a NEP) cooled 6 melts of about 100 atoms (starting temperature 1200 K) at 0.7 K/ps, under 0.3 GPa, and another, PET-MAD, annealed them. VASP, in r²SCAN+rVV10 without spin, then relaxed each glass's atoms and volume at 0 K. The melts were cooled under a load, which was chosen to bring six trial glasses near their measured densities. So fast a quench leaves more disorder than a real glass has, and the composition may really crystallise or unmix.", "cell": "Number 5 of 6. One cell's values scatter about the glass's.", "atoms_in_the_cell": {"As": 44, "S": 20, "Se": 34}, "structure": {"method": "A learned potential's quench, last relaxed in r²SCAN+rVV10 by our DFT code.", "cubic_cell_side_angstrom": 13.975, "positions_angstrom": {"As": [[8.0, 13.17, 9.12], [1.13, 1.95, 6.85], [13.78, 3.86, 0.78], [12.18, 7.39, 10.74], [5.02, 1.31, 8.28], [7.46, 5.99, 9.45], [9.41, 10.86, 6.9], [5.11, 0.2, 13.85], [3.83, 1.18, 11.9], [13.81, 8.86, 4.48], [8.72, 2.97, 10.5], [7.66, 9.72, 4.18], [11.86, 6.41, 8.46], [6.24, 1.86, 4.47], [10.22, 3.97, 12.25], [1.07, 12.97, 2.0], [12.73, 10.78, 1.01], [13.28, 9.6, 7.98], [11.28, 4.06, 5.76], [4.11, 8.31, 11.95], [5.26, 5.53, 3.58], [0.91, 4.5, 8.86], [6.4, 8.47, 1.24], [9.11, 6.9, 0.17], [13.23, 0.64, 13.68], [12.32, 1.93, 4.81], [2.22, 13.31, 7.75], [3.42, 0.93, 2.64], [7.27, 10.92, 8.2], [4.6, 4.48, 13.77], [10.24, 0.27, 11.67], [11.23, 11.05, 2.95], [9.56, 8.85, 9.29], [4.11, 4.91, 10.3], [10.75, 5.13, 2.56], [2.57, 6.63, 2.37], [12.56, 7.25, 1.32], [5.3, 7.72, 6.19], [8.4, 1.19, 1.57], [12.58, 5.57, 4.17], [11.36, 13.5, 2.55], [3.57, 4.62, 5.12], [1.48, 9.88, 9.09], [3.53, 11.54, 11.82]], "S": [[0.65, 4.25, 6.63], [1.16, 1.02, 3.07], [5.52, 5.23, 8.52], [8.0, 10.12, 10.23], [10.36, 1.93, 13.25], [5.64, 5.29, 11.92], [3.26, 12.61, 2.4], [1.31, 13.59, 13.77], [10.38, 1.59, 9.82], [9.61, 13.27, 1.09], [2.14, 11.74, 6.12], [7.92, 6.98, 2.1], [6.64, 6.12, 5.31], [4.48, 10.03, 10.44], [8.98, 4.42, 8.78], [3.06, 3.06, 12.89], [4.09, 1.17, 4.8], [11.78, 3.23, 1.79], [13.69, 2.68, 12.81], [9.91, 7.45, 11.06]], "Se": [[13.97, 7.28, 7.71], [0.99, 12.24, 9.46], [1.48, 2.14, 9.23], [11.52, 9.02, 13.96], [5.66, 1.93, 10.54], [9.39, 4.14, 4.28], [0.47, 8.73, 1.97], [2.51, 9.71, 13.11], [8.42, 4.62, 13.73], [6.73, 0.05, 2.94], [7.19, 1.28, 13.42], [12.56, 4.32, 9.47], [2.77, 6.95, 10.47], [7.26, 0.87, 7.52], [13.04, 11.11, 4.59], [10.39, 0.51, 4.55], [8.27, 7.45, 7.72], [12.58, 13.53, 11.66], [6.09, 3.47, 2.67], [2.78, 6.14, 0.02], [12.91, 1.01, 6.98], [10.14, 12.85, 8.06], [3.04, 6.86, 5.81], [11.67, 7.78, 4.61], [7.48, 10.53, 1.94], [7.51, 8.36, 13.06], [2.07, 4.42, 3.21], [3.02, 10.08, 7.23], [5.27, 9.33, 4.36], [8.07, 11.9, 5.15], [12.55, 9.74, 10.3], [4.41, 12.98, 8.68], [5.69, 12.1, 12.77], [13.21, 5.86, 13.5]]}}, "density": {"method": "The volume that VASP's r²SCAN+rVV10 gave after the learned potential's quench.", "known_error": "It was about 4% under the measured density in 32 chalcogenide glasses and films.", "g_per_cm3": 4.03}, "thermal_conductivity": {"method": "Calculated by the harmonic theory of Allen and Feldman, in r²SCAN+rVV10 without spin, by our plane-wave PAW DFT code. That relaxed the cell's atoms again at its volume, to 0.003 eV/Å, and found its force constants by perturbation theory, at 300 eV and Γ. They were interpolated to 4×4×4 wavevectors, with the long-ranged forces of the Born charges. A mode's diffusivity sums its couplings to the others by the heat flux, and we gave that sum's delta function a Gaussian's standard deviation of 0.47 meV, which is four spacings of the lower half of the modes. The modes have Bose–Einstein statistics, and the structure is frozen at every temperature. Anharmonicity, the long free paths of sound waves, any electrons' heat and a film's interfaces are left out.", "known_error": "It usually reads low, and it failed its check on changes. For about 35 chalcogenide glasses and films at room temperature, it gave a median of about 0.75 of the measured value, and 0.6 to 1.15 for eight in ten. Most bulk selenides read about 0.7, as did Ge₂Sb₂Te₅, the best-measured film, while one laboratory's films and two Te-rich glasses mostly read high. It followed the changes among bulk Ge–Ga–Se glasses, but among like tellurides it did worse than assuming none. Other temperatures are unchecked, and many such glasses soften or crystallise below 600 K.", "at_300_k_w_per_m_k": 0.145, "along_x_y_and_z_at_300_k_w_per_m_k": [0.136, 0.171, 0.127], "by_temperature_w_per_m_k": {"100 K": 0.129, "150 K": 0.138, "200 K": 0.142, "250 K": 0.144, "300 K": 0.145, "400 K": 0.146, "500 K": 0.146, "600 K": 0.147}}, "dielectric_response": {"method": "Perturbation theory in r²SCAN+rVV10 by our DFT code, on one shifted k-point, with the ions' part from the harmonic modes at Γ. One soft mode can dominate that part in a cell.", "known_error": "These weren't checked against measurements, and defect levels in a quenched cell's gap can inflate them. In 99 chalcogenide cells the electronic constant was a median 6% above that of a method in VASP, and the static one 9%.", "electronic_dielectric_constant": 7.9, "static_dielectric_constant": 11.3, "mean_born_charges_e": {"As": 1.45, "S": -1.41, "Se": -1.05}}, "run_times": ["r²SCAN+rVV10 relaxation, perturbation theory with a field and Allen–Feldman sums in our DFT code (98 atoms): 843 s on 16 vCPUs (AMD EPYC)."]}